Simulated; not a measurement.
{"formula": "CsRbHfF6", "space_group": "P-31c", "property": "band gap", "method": {"name": "HSE06, without phonons or spin–orbit coupling, but for the values that name the coupling", "program": "dft"}, "notes": ["The change that spin–orbit coupling makes to the gap is from HSE06 made self-consistent with it."], "structure": {"cell": {"a": 6.755, "c": 10.501}, "sites": [["Cs", "2b", 0, 0, 0], ["Rb", "2c", "1/3", "2/3", 0.25], ["Hf", "2d", "2/3", "1/3", 0.25], ["F", "12i", 0.0852, 0.4222, 0.6432]], "relaxed_in": "r²SCAN", "starting_structure": "a calculated one from the Alexandria database"}, "values": {"band_gap_eV": 8.75, "gap_type": "direct", "valence_top_at": "Γ", "conduction_bottom_at": "Γ", "least_direct_gap_eV": 8.75, "band_gap_with_spin_orbit_eV": 8.72, "gap_type_with_spin_orbit": "indirect, but nearly direct", "least_direct_gap_with_spin_orbit_eV": 8.74}, "ground_state": {"method": "r²SCAN", "program": "dft", "energy_above_hull_meV_per_atom": 41, "band_gap_eV": 7.5, "band_gap_with_spin_orbit_eV": 7.49, "magnetic_order": "none"}, "notes_on_the_results": {"notes": ["The valence bands are as high at M, to within 0.01 eV."], "on_the_method": {"known_error": "In our tests on 19 halides to which it gave over 6 eV, HSE06 was 2 eV narrower than the measured gap on average."}}, "run_times": {"this_property": ["HSE06 single point with band energies (18 atoms, 18 k-points, bands at 2 k-points): 25 s on 16 vCPUs (Intel Xeon).", "HSE06 single point (18 atoms, 12 k-points): 6 s on 16 vCPUs (AMD EPYC).", "HSE06+SOC single point (18 atoms, 12 k-points): 29 s on 16 vCPUs (AMD EPYC).", "Together these used 16 vCPU-minutes."]}}